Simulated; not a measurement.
{"material": "amorphous Si₅₂H₃₈O₁₀ at 1.826 g/cm³", "family": "covalent amorphous films", "design": {"base": "Si", "second": "H", "second_percent": 38, "third": "O", "third_percent": 10, "fourth": null, "fourth_percent": 0, "packing": 85}, "nominal_atomic_percent": {"H": 38.0, "O": 10.0, "Si": 52.0}, "method": "One cell of this glass, which learned potentials quenched from the melt and DFT then relaxed. One cell's values scatter about the glass's. Springs hindered gas molecules from forming while it was hot, and O from bonding to C or H. The density is an input. So fast a quench leaves far more dangling bonds than a real film has, and the composition may really crystallise or unmix. VASP then calculated the cells in r²SCAN+rVV10 at one k-point, without spin. A cell counts as relaxed if no force is over 0.15 eV/Å. A learned potential proposes how the ions follow a strain or a field, and directions in which it slides are pinned. That can leave one cell's modulus a fifth too high. The moduli are Voigt's averages, an upper bound. Neighbours are counted within 0.4 Å of the sum of their covalent radii but not across four-membered rings, and their means are over the atoms other than hydrogen. The mean bond length averages each kind of bond's median, and leaves out bonds to hydrogen. The formation energy is from the elements' crystals and molecules, whose runs had their own cutoff and k-meshes, with no correction. The electrons' responses are plain r²SCAN's. The spectrum is of independent electrons on a finer mesh, with the empty bands raised by HSE06's shift. The index is at 633 nm, from ε∞ in a finite field, with that spectrum's dispersion. A defect's absorption can pull a cell's index below √ε∞.", "check_against_measurements": {"summary": "Against measurements on deposited films, at their measured densities, this method's mean error, and its root-mean-square error in a change, were: Young's modulus 15% high and 31% (9 cases, and 4 with no value); index 31% high and 76% (10 cases, and 7 with no value); dielectric constant κ 4% low and 23% (13 cases, and 1 with no value). Over amorphous materials of all sorts, they were 1% high and 2% for 50 bond lengths, and 1% high and 13% for 53 coordination numbers. The index did no better than predicting no change. No formation energy or thermal conductivity was compared.", "properties": {"Young's modulus": {"bar": "missed, with an error in a change of 31%, against a bar of 22% and 143% for predicting no change", "least_change_taken_as_resolved": "37%"}, "dielectric constant κ": {"bar": "missed, with an error in a change of 23%, against a bar of 15% and 40% for predicting no change", "least_change_taken_as_resolved": "27%"}, "mean bond length": {"bar": "missed, with an error in a change of 2.7% among films, against a bar of 2% and 22% for predicting no change", "least_change_taken_as_resolved": "4%"}, "mean coordination number": {"bar": "missed, with an error in a change of 13% (15% among films), against a bar of 10% and 69% for predicting no change", "least_change_taken_as_resolved": "17%"}}, "failed": {"refractive index": "an error in a change of 76%, against a bar of 3.5% and 18% for predicting no change"}}, "atoms_in_the_cell": {"H": 52, "O": 13, "Si": 71}, "density_g_per_cm3": 1.826, "youngs_modulus_gpa": 46.924, "mean_coordination": 3.702, "mean_bond_length_angstrom": 2.217, "formation_energy_ev_per_atom": -0.257, "pressure_gpa": 0.831, "bulk_modulus_gpa": 32.712, "shear_modulus_gpa": 18.607, "failures": [], "structure_from_the_learned_potential": {"cubic_cell_side_angstrom": 12.704, "positions_angstrom": {"H": [[0.333, 4.524, 6.326], [6.24, 4.503, 0.431], [11.137, 3.476, 2.639], [8.491, 2.657, 12.375], [9.875, 8.842, 11.112], [10.22, 1.495, 7.487], [5.932, 7.627, 8.158], [6.724, 12.027, 6.105], [0.592, 1.39, 4.917], [4.2, 3.396, 3.949], [4.746, 6.386, 1.089], [2.512, 4.977, 12.066], [8.612, 10.664, 11.993], [10.352, 6.058, 0.931], [6.025, 5.651, 10.641], [12.083, 4.789, 8.44], [4.808, 10.579, 12.216], [11.027, 0.92, 4.339], [12.077, 8.018, 9.401], [0.758, 1.19, 9.267], [11.549, 10.093, 0.681], [4.575, 12.451, 10.993], [2.766, 6.843, 3.941], [4.333, 6.517, 5.716], [2.502, 11.283, 9.917], [7.977, 0.705, 9.968], [10.393, 1.239, 12.635], [4.593, 8.023, 11.018], [4.761, 8.597, 0.361], [2.789, 2.044, 7.548], [3.418, 4.18, 7.139], [12.109, 11.268, 9.603], [7.896, 8.877, 12.579], [2.414, 4.913, 5.354], [8.756, 3.558, 9.642], [6.377, 2.415, 10.47], [11.292, 5.53, 3.557], [11.429, 12.674, 6.552], [7.446, 11.719, 0.434], [3.35, 1.551, 12.319], [5.586, 3.538, 5.392], [10.784, 0.324, 10.503], [3.774, 0.395, 8.886], [1.031, 9.498, 9.343], [0.429, 7.3, 12.338], [10.891, 6.867, 5.308], [4.697, 4.115, 9.111], [10.921, 4.238, 5.01], [2.385, 7.196, 1.037], [9.481, 12.088, 7.83], [3.964, 10.392, 1.589], [1.549, 11.652, 8.258]], "O": [[10.161, 4.768, 11.348], [0.647, 5.188, 2.186], [3.231, 4.578, 1.98], [2.292, 5.924, 9.786], [1.497, 3.006, 0.987], [0.582, 1.48, 11.802], [1.745, 3.333, 10.269], [11.789, 3.432, 0.113], [11.841, 2.966, 10.237], [12.306, 1.305, 1.622], [9.816, 5.769, 8.981], [0.13, 5.208, 11.148], [1.546, 3.335, 3.67]], "Si": [[0.158, 2.276, 0.467], [7.972, 7.49, 6.087], [8.34, 12.299, 3.532], [9.308, 10.181, 10.783], [12.154, 11.51, 5.987], [1.684, 10.054, 12.439], [5.437, 10.282, 8.822], [4.199, 6.542, 4.231], [5.908, 1.601, 1.699], [6.707, 1.328, 9.511], [1.888, 1.875, 4.355], [5.569, 7.621, 1.117], [1.713, 4.879, 10.847], [6.346, 3.94, 1.81], [12.379, 11.18, 0.054], [1.479, 7.339, 7.026], [6.376, 4.312, 6.59], [2.162, 9.871, 10.22], [11.628, 4.142, 11.368], [4.057, 8.613, 9.76], [0.581, 2.185, 10.315], [9.234, 1.806, 0.644], [7.769, 9.816, 8.971], [3.874, 0.823, 0.796], [7.617, 7.432, 0.039], [10.275, 8.473, 2.847], [12.699, 5.975, 3.498], [10.165, 10.796, 2.709], [6.446, 9.134, 5.249], [11.183, 11.616, 10.713], [12.254, 11.252, 3.703], [4.47, 4.93, 7.877], [0.296, 12.521, 1.928], [4.645, 10.007, 6.581], [12.045, 7.8, 7.926], [9.617, 1.401, 4.337], [5.575, 1.901, 5.74], [7.394, 7.567, 8.467], [7.695, 11.089, 5.445], [4.946, 12.477, 9.549], [3.355, 1.654, 6.234], [2.472, 0.472, 2.59], [1.557, 11.281, 6.827], [6.025, 0.638, 3.803], [7.714, 0.189, 1.309], [9.066, 4.921, 10.143], [3.688, 11.207, 0.258], [1.742, 4.023, 2.214], [3.577, 9.891, 3.122], [8.273, 4.816, 2.88], [9.198, 6.67, 1.637], [11.019, 9.569, 6.712], [7.997, 5.325, 5.229], [9.737, 3.006, 2.629], [4.493, 4.545, 3.048], [7.336, 6.359, 10.595], [9.09, 10.749, 7.304], [11.022, 5.662, 7.863], [1.173, 7.992, 0.712], [10.075, 8.115, 5.163], [1.337, 9.607, 3.845], [3.572, 12.062, 6.039], [2.353, 9.246, 6.055], [9.986, 4.429, 6.142], [9.328, 2.213, 6.539], [4.05, 12.014, 3.816], [7.157, 2.238, 7.4], [12.646, 8.118, 2.706], [1.099, 5.55, 5.564], [5.316, 8.359, 3.351], [3.131, 6.752, 8.613]]}}, "structure_relaxed_by_dft": {"cubic_cell_side_angstrom": 12.704, "positions_angstrom": {"H": [[0.32, 4.503, 6.302], [6.137, 4.512, 0.501], [11.079, 3.509, 2.592], [8.397, 2.847, 12.353], [10.041, 8.681, 11.227], [10.249, 1.475, 7.386], [5.922, 7.732, 8.18], [6.809, 12.106, 6.14], [0.591, 1.305, 5.029], [4.139, 3.374, 4.039], [4.64, 6.428, 1.162], [2.661, 4.894, 11.996], [8.877, 10.574, 12.138], [10.148, 6.101, 0.852], [6.035, 5.518, 10.597], [12.03, 4.873, 8.466], [4.936, 10.784, 12.063], [10.937, 0.921, 4.243], [12.174, 8.034, 9.312], [0.805, 1.192, 9.174], [11.773, 9.919, 0.663], [4.496, 12.693, 10.969], [2.743, 6.795, 3.965], [4.323, 6.455, 5.762], [2.519, 11.247, 9.996], [8.087, 0.789, 9.983], [10.269, 1.361, 12.487], [4.698, 7.884, 10.994], [4.513, 8.659, 0.398], [2.784, 2.183, 7.554], [3.422, 4.253, 7.018], [12.277, 11.251, 9.607], [7.734, 8.913, 12.447], [2.378, 4.858, 5.236], [8.804, 3.693, 9.523], [6.461, 2.508, 10.455], [11.189, 5.473, 3.592], [11.525, 0.021, 6.621], [7.335, 11.865, 0.298], [3.318, 1.612, 12.37], [5.671, 3.467, 5.302], [10.909, 0.188, 10.677], [3.958, 0.354, 8.707], [1.083, 9.316, 9.797], [0.472, 7.525, 12.132], [10.881, 6.889, 5.271], [4.649, 4.077, 9.032], [10.92, 4.236, 4.995], [2.232, 6.951, 0.99], [9.525, 12.103, 7.846], [4.714, 10.741, 1.686], [1.468, 11.036, 8.271]], "O": [[10.282, 4.89, 11.196], [0.516, 5.1, 2.178], [3.119, 4.547, 2.077], [2.368, 5.956, 9.751], [1.442, 2.95, 1.001], [0.624, 1.496, 11.714], [1.822, 3.336, 10.157], [11.775, 3.411, 0.012], [11.916, 3.011, 10.135], [12.215, 1.242, 1.481], [9.755, 5.973, 8.884], [0.259, 5.192, 11.156], [1.412, 3.257, 3.69]], "Si": [[0.13, 2.243, 0.381], [7.957, 7.525, 6.114], [8.211, 12.312, 3.445], [9.525, 10.049, 10.908], [12.172, 11.555, 5.97], [2.0, 10.039, 0.007], [5.62, 10.328, 8.989], [4.18, 6.522, 4.279], [5.82, 1.619, 1.769], [6.795, 1.384, 9.534], [1.838, 1.823, 4.386], [5.38, 7.717, 1.145], [1.826, 4.859, 10.793], [6.252, 3.942, 1.877], [12.589, 11.051, 0.115], [1.553, 7.319, 6.921], [6.371, 4.265, 6.553], [2.31, 9.841, 10.443], [11.705, 4.171, 11.282], [4.18, 8.611, 9.791], [0.642, 2.198, 10.222], [9.142, 1.92, 0.555], [7.934, 9.808, 9.11], [3.821, 0.847, 0.832], [7.416, 7.488, 0.015], [10.124, 8.503, 2.795], [12.581, 5.951, 3.452], [10.017, 10.849, 2.62], [6.414, 9.176, 5.311], [11.396, 11.491, 10.784], [12.072, 11.293, 3.694], [4.477, 4.932, 7.817], [0.223, 12.5, 1.944], [4.728, 10.053, 6.795], [12.125, 7.841, 7.831], [9.519, 1.405, 4.251], [5.563, 1.83, 5.776], [7.386, 7.608, 8.496], [7.719, 11.097, 5.489], [5.031, 12.538, 9.597], [3.33, 1.691, 6.264], [2.397, 0.414, 2.619], [1.563, 11.133, 6.798], [5.882, 0.492, 3.822], [7.644, 0.283, 1.23], [9.106, 5.048, 10.071], [4.026, 11.221, 0.455], [1.633, 3.959, 2.239], [3.267, 9.659, 3.697], [8.19, 4.854, 2.887], [9.015, 6.723, 1.601], [11.044, 9.597, 6.661], [7.989, 5.356, 5.239], [9.672, 3.049, 2.578], [4.395, 4.516, 3.119], [7.272, 6.352, 10.592], [9.131, 10.747, 7.358], [11.007, 5.745, 7.82], [1.174, 7.948, 0.673], [10.054, 8.134, 5.135], [0.923, 9.517, 3.859], [3.552, 12.093, 6.193], [2.435, 9.194, 5.898], [9.987, 4.438, 6.125], [9.332, 2.212, 6.477], [3.847, 11.876, 3.921], [7.183, 2.225, 7.384], [12.462, 8.046, 2.555], [1.074, 5.513, 5.496], [5.213, 8.391, 3.414], [3.188, 6.795, 8.577]]}}, "run_times": ["melt and quenches on learned NEPs in LAMMPS, and an anneal on PET-MAD-S 1.6, 6 runs (136 to 138 atoms): 6,811 to 7,817 s each on 4 vCPUs (AMD EPYC).", "r²SCAN+rVV10 relaxation in VASP, 6 runs (136 to 138 atoms): 667 to 2,344 s each on 16 vCPUs (AMD EPYC, Intel Xeon).", "r²SCAN response to a field in VASP, 4 runs (136 to 138 atoms): 1,560 to 3,112 s each on 16 vCPUs (AMD EPYC).", "r²SCAN+rVV10 force constants in VASP, 4 runs (136 to 138 atoms): 840 to 1,580 s each on 16 vCPUs (AMD EPYC, Intel Xeon).", "r²SCAN+rVV10 elastic constants in VASP, 6 runs (136 to 138 atoms): 1,095 to 2,507 s each on 16 vCPUs (AMD EPYC, Intel Xeon).", "HSE06 levels in VASP, 4 runs (136 to 138 atoms): 105 to 169 s each on 16 vCPUs (AMD EPYC, Intel Xeon).", "r²SCAN optical spectrum in VASP, 4 runs (136 to 138 atoms): 496 to 952 s each on 16 vCPUs (AMD EPYC, Intel Xeon)."]}